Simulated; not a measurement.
{"material": "amorphous SiO₂/largely crystalline HfO₂ with an oxide layer of 75% Zr and 25% Pr", "family": "dipole layers between amorphous silica and largely crystalline hafnia", "design": {"dopant": "Pr", "codopant": "Zr", "share": 75}, "added_cations_1e14_per_cm2": {"Pr": 1.81, "Zr": 5.44}, "method": "Learned potentials made this structure. NEP89 quenched the two films, and PET-MAD relaxed them, and then, with every mass set to 25 u, melted the middle of the stack at 5000 K, held it at 3200 K for 4.5 ps, cooled it to 1400 K in 9 ps and then to 100 K, and relaxed it. r²SCAN in our DFT code at 500 eV (PAW, Γ point, dipole correction) then relaxed it for up to 12 steps, towards 0.12 eV/Å. Atoms tagged 0 stayed where the potentials put them, and those tagged 2 moved as one body. The undoped stacks' and crystalline oxides' values were calculated beforehand in our DFT code, with the same PAW files. A threshold shift is the vacuum step of a blank, which is the same stack with a layer of HfO₂, less this stack's. The learned potential is poor for open 4f shells, so it melted La in place of Pr, and only the DFT relaxation tells the two apart. There Pr is trivalent, with its 4f electrons held in the core, so their levels are left out of the gap.", "check_against_measurements": {"summary": "This method missed its check against measured shifts twice. At first, against the stack with no layer, only three of La, Al, Y, Mg and Sc had the right sign, where four were asked. The blank was brought in after that, and Ti, Ta, Sr and three lanthanides were tried, the last with Y standing in for them in the melt. Differences between layers were then 0.32 V off (root mean square), where 0.25 was allowed and predicting no change gives 0.44. Against the blank, ten of the 11 shifts were too negative, and two of the three measured as positive weren't reproduced. The most negative shift was about twice the largest reported for it, and for the four new elements with negative measured shifts, differences were no better than predicting none. So the check supports a large change's direction, and not its size. Most measured doses are unknown, and two values are inferred from abstracts. The other elements, and the gap, thickness and energy, are unchecked.", "properties": {"threshold shift": {"bar": "missed, with differences between layers 0.32 V off, where 0.25 was allowed and predicting no change gives 0.44, and two of three measured positive shifts not reproduced", "least_change_taken_as_resolved": "0.75 V"}}}, "limits": "There is no silicon channel, gate metal or fixed charge, and the layer was put at the interface by hand. The potentials have no explicit long-range electrostatics. PET-MAD's energies favour large dipoles more than r²SCAN's do, so it probably exaggerates differences between layers. The slab's free faces can set its gap. The melt's height is fixed by an assumed volume for each oxide, which the added thickness mostly repeats.", "caution": "Some of these results are doubtful; see the notes after them.", "zero_of_the_shifts": "The blank only adds HfO₂ to HfO₂, which should shift nothing, yet its vacuum step lies 0.26 ± 0.05 V from that of the stack with no layer, for an unknown cause. So the zero of these shifts is unsure by about that much, and those from the blank were mostly more negative than the measured ones.", "cells": 128, "threshold_shift_V": {"mean": -0.261, "standard_error": 0.068}, "added_thickness_angstrom": {"mean": 2.646, "standard_error": 0.023}, "slab_gap_r2SCAN_plus_HSE06_opening_eV": {"mean": 5.058, "standard_error": 0.052}, "energy_per_cation_from_crystalline_oxide_eV": {"mean": 0.131, "standard_error": 0.032}, "single_cells_shifts_V": [0.36, -0.13, 0.27, 0.7, -0.45, 0.37, 0.3, -1.21, 0.7, -0.45, 0.43, -1.37, -2.33, -0.27, -0.35, 0.78, -0.27, -0.88, 0.08, -0.18, -0.11, -0.41, -1.38, 0.29, -0.48, -0.03, -0.61, -0.58, -0.71, -0.73, -0.17, -0.25, -1.14, -0.48, 0.3, -1.82, -0.27, 0.61, -0.03, 0.03, -1.54, -1.6, -0.14, -0.66, -0.78, 0.71, 0.9, 0.56, 0.18, 0.18, 0.36, -0.08, -1.18, -0.09, 0.11, 0.51, -1.03, 0.79, 0.18, -0.47, -0.13, -0.5, -1.0, -0.56, -0.72, 0.2, 0.74, -0.26, 0.46, -0.48, -0.15, 0.58, 0.26, 0.08, -0.79, -1.18, -1.78, -2.06, 0.27, -0.19, -0.81, -0.65, 0.06, -1.23, 0.14, -1.35, -1.76, -0.68, -1.26, -0.83, -0.36, -0.59, 1.21, -0.6, 0.28, -0.04, -0.18, -0.14, 2.11, -1.95, -0.4, 0.04, 0.16, -0.54, 0.27, -0.58, -0.26, -0.42, 0.97, 0.21, 1.21, -1.25, -0.32, -1.43, 0.12, -0.12, -0.56, -1.32, -0.31, -0.71, 0.5, 0.7, 1.04, -1.39, -0.12, 0.34, 1.14, 0.37], "report": "Means over 128 cells, each ± its standard error. Learned potentials melted, quenched and relaxed them, and r²SCAN relaxed their middles further.\nThreshold shift from the blank: −0.26 ± 0.07 V. Single cells scatter by 0.76 V, with quartiles of −0.69, −0.19 and +0.27 V.\nThat is a dipole of −0.10 ± 0.02 D for each added cation, counted positive where the hafnia's side is positive.\nFrom the stack with no layer, the shift would be +0.00 ± 0.07 V. The check against measurements didn't settle which zero is better.\nFormal ionic charges on the same atoms, with no electronic screening, would give −0.56 ± 0.29 V from the blank.\nIn 4 of the cells, HSE06 at fixed atoms moves the shift by +0.03 ± 0.03 V. That isn't included.\nNo measured shift was compared for Pr.\nNo measured shift was compared for Zr.\nPr: effective coordination number 5.4, with Pr–O bonds of 2.42 Å. Of its oxygens, 42% also bind Si and 50% Hf. Its depths have a standard deviation of 1.9 Å.\nZr: effective coordination number 5.1, with Zr–O bonds of 2.07 Å. Of its oxygens, 36% also bind Si and 55% Hf. Its depths have a standard deviation of 1.8 Å.\nAgainst the stack with no layer, Si–O–Si bridges change by −2.3 ± 0.2 a cell, and oxygens on just one Si by +4.6 ± 0.4. Against the blank, whose HfO₂ itself opens about two bridges, they change by −0.2 ± 0.2 and +0.5 ± 0.4.\nThickness added to the stack with no layer: +2.65 ± 0.02 Å. The melt was held 2.73 Å taller, by an assumed 37.7 Å³ for each added cation with its oxygen, so this thickness mostly repeats an input.\nGap of the whole slab: 5.06 ± 0.05 eV, against 5.09 in the blank. It is r²SCAN's mean of 4.00 eV, plus the 1.06 eV that HSE06 adds in 4 of the cells.\nIn r²SCAN the highest filled state lies 95% on O, with 32% in the two unmelted outer layers. In r²SCAN the lowest empty state lies 40% on O, 28% on Hf, 27% on Zr, with 32% in the two unmelted outer layers. A state's shares are as our DFT code divides it among the atoms, and another division would give other shares.\nEnergy to take in a cation from Pr₂O₃ (space group 206, relaxed in r²SCAN in VASP) and ZrO₂ (space group 14, relaxed in r²SCAN in VASP): +0.13 ± 0.03 eV. It includes what the fast quench leaves in the glass.\nThe learned potential is poor for open 4f shells, so it melted La in place of Pr, and only the DFT relaxation tells the two apart. There Pr is trivalent, with its 4f electrons held in the core, so their levels are left out of the gap.\nr²SCAN's root mean square force on the melted atoms was 0.18 eV/Å before it relaxed them. The largest force left in a cell has a median of 0.10 eV/Å, and is at most 1.86.", "notes_on_the_results": {"known_limit": "Where our DFT code holds a lanthanide's 4f shell in the core, it uses pslibrary's PAW files with an added f projector. That projector was set by agreement with VASP, so a repeat in VASP isn't wholly independent. "}, "run_times": ["melt and quench of 2 cells with the learned potential PET-MAD, 64 runs (167 atoms): 2,138 to 7,939 s each on 4 vCPUs (AMD EPYC, Intel Xeon).", "r²SCAN relaxation in our DFT code, 128 runs (167 atoms): 136 to 1,283 s each on 16 vCPUs (AMD EPYC, Intel Xeon).", "HSE06 single point in our DFT code, 4 runs (167 atoms): 531 to 1,352 s each on 16 vCPUs (AMD EPYC, Intel Xeon)."]}